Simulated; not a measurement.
{"formula": "Nb4MnRu5", "space_group": "C2/m", "property": "magnetic ordering temperature, exchange couplings and magnons", "method": {"name": "r²SCAN linear response, with a classical Monte Carlo", "program": "The DFT code and UppASD 6.0.2"}, "notes": ["The spins are turned slightly, with all the electrons free to relax, and the energy is mapped on E = −Σ J e·e over pairs of unit vectors, so a positive J favours parallel spins.", "The Curie–Weiss temperature is much rougher than an ordering temperature, and can have the wrong sign where couplings compete.", "A coupling's neighbours are the number of such pairs that an atom of its first site has, on average.", "An element's sites are numbered as they come in the structure.", "The remaining notes are on the crystal's structure and ground state.", "r²SCAN can give a metal moments that are too large, or that the real one lacks, and can choose the wrong order."], "values": {"curie_temperature_K": 328, "mean_field_temperature_K": 419, "curie_weiss_temperature_K": 419, "model_keeps_the_order": true, "magnon_bandwidth_meV": 129, "spin_wave_stiffness_meV_Å2": 512, "exchange_stiffness_pJ_per_m": 3.7, "mean_spins_with_what_they_induce_μB": {"Mn": 2.77}, "chief_couplings": [{"pair": "Mn–Mn", "distance_Å": 4.3, "neighbours": 2, "J_meV": 19.0}, {"pair": "Mn–Mn", "distance_Å": 5.35, "neighbours": 2, "J_meV": 12.9}, {"pair": "Mn–Mn", "distance_Å": 6.86, "neighbours": 4, "J_meV": -1.3}, {"pair": "Mn–Mn", "distance_Å": 7.48, "neighbours": 4, "J_meV": 8.7}, {"pair": "Mn–Mn", "distance_Å": 7.58, "neighbours": 4, "J_meV": 1.0}, {"pair": "Mn–Mn", "distance_Å": 8.59, "neighbours": 2, "J_meV": 2.2}, {"pair": "Mn–Mn", "distance_Å": 10.7, "neighbours": 2, "J_meV": 1.0}]}, "structure": {"cell": {"a": 14.532, "b": 4.295, "c": 5.349, "beta": 112.72}, "sites": [["Nb", "4i", 0.1979, 0, 0.2668], ["Nb", "4i", 0.4155, 0, 0.1827], ["Mn", "2a", 0, 0, 0], ["Ru", "2c", 0, 0, 0.5], ["Ru", "4i", 0.2025, 0, 0.7889], ["Ru", "4i", 0.3841, 0, 0.636]], "relaxed_in": "r²SCAN", "starting_structure": "a calculated one from the Alexandria database"}, "ground_state": {"method": "r²SCAN", "program": "dft", "energy_above_hull_meV_per_atom": 95, "magnetic_order": "ferromagnetic"}, "notes_on_the_results": {"notes": ["In this calculation it is a metal. The moments on Nb1 (0.15 μB), Nb2 (0.17 μB) and Ru1 (0.19 μB) count as induced, and not as spins. Induced moments are by Hirshfeld's partitioning.", "All of one atom's couplings add up to: Mn +108 meV. The model fades them out between 12 and 24 Å, and each sum is of the faded ones, though the chief couplings are given whole.", "In the model this order is stable against every small turn, so no spiral, canting or other order lies lower.", "The magnons are from linear spin-wave theory without anisotropy. Their stiffness is the geometric mean of three principal values that run from 340 to 800 meV Å². The higher magnons would be broadened by the electrons' spin flips.", "The response is on a k-mesh of 576 points, with a smearing of 0.1 eV.", "A metal's distant couplings converge slowly. In our test on 142 metals of up to 16 atoms, by the force theorem, a k-mesh 1.5 times as fine, with the couplings faded out by 36 Å, changed the mean-field temperature by a median 1%. It changed those stiffnesses and magnon speeds that we would give as values by a median 3%, and one in ten by over 14%, and it reversed the order's stability against small turns in 9 of the metals."]}, "run_times": {"this_property": ["r²SCAN single point (10 atoms, 120 k-points, spin-polarised, light settings): 19 s on 4 vCPUs (Intel Xeon).", "r²SCAN single point with exchange couplings (10 atoms, 576 k-points, spin-polarised): 11 min on 8 vCPUs (Intel Xeon).", "UppASD, classical Heisenberg Monte Carlo temperature scan with the model's ground state and spin waves (1 spin and 180 couplings per cell, supercells of some thousands of spins): 3.0 min on 2 vCPUs (AMD EPYC).", "Together these used 96 vCPU-minutes."]}}